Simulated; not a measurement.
{"formula": "Sc2OCl3", "space_group": "C2/m", "property": "relaxed structure and formation energy", "method": {"name": "r²SCAN+rVV10", "program": "dft", "known_error": "On layered crystals in our tests, it missed measured formation enthalpies by 0.08 eV per atom and volumes by 1.9% on average. Its competing phases and elements may have used any of our builds. Put on one zero, their energies agreed within 0.13 meV per atom in nine of ten, but about one magnetic run in fifty ended in another state."}, "notes": ["The hull is built from a list of measured and predicted phases of these elements, in the same method. Most of those were relaxed by a learned potential and then loosely by DFT, which in a few left the potential's cell as it was.", "In our tests the cohesive energies of 22 transition metals missed by 0.4 eV per atom on average, and a compound carries its elements' errors in proportion.", "A label such as Sc1 counts that element's sites, in the structure's order.", "The formation energy is relative to hcp Sc (ferromagnetic in r²SCAN+rVV10, unlike the real metal; the moments lower that metal by about 40 meV per Sc atom), O₂ molecules and Cl₂ molecules.", "Our list of phases has no other structure of this formula, so none was compared."], "caution": "Some of these results are doubtful; see the notes after them.", "structure": {"cell": {"a": 15.367, "b": 3.583, "c": 9.934, "beta": 121.83}, "sites": [["Sc", "4i", 0.0784, 0, 0.455], ["Sc", "4i", 0.3665, 0, 0.2139], ["O", "4i", 0.0819, 0, 0.6691], ["Cl", "4i", 0.1663, 0, 0.0143], ["Cl", "4i", 0.2805, 0, 0.3864], ["Cl", "4i", 0.4567, 0, 0.7607]], "relaxed_in": "r²SCAN+rVV10", "before_relaxation": {"source": "a calculated one from the Alexandria database", "space_group": "C2/m", "cell": {"a": 17.083, "b": 3.609, "c": 10.576, "beta": 126.07}, "sites": [["Sc", "4i", 0.0703, 0, 0.4586], ["Sc", "4i", 0.3648, 0, 0.2148], ["O", "4i", 0.0821, 0, 0.668], ["Cl", "4i", 0.1743, 0, 0.0119], ["Cl", "4i", 0.2931, 0, 0.386], ["Cl", "4i", 0.4709, 0, 0.7543]]}}, "values": {"formation_energy_eV_per_atom": -2.802, "energy_above_hull_meV_per_atom": 15, "cohesive_energy_eV_per_atom": 5.34, "band_gap_eV": 1.01, "gap_is_direct": false, "least_direct_gap_eV": 1.06, "density_g_per_cm3": 3.03, "volume_Å3_per_atom": 19.36, "magnetic_order": "none", "dimensions_of_bonding": 2, "is_polar": false, "nearest_neighbours_Å": {"Sc–O": 2.05, "Sc–Cl": 2.59}, "neighbours": {"Sc1": "2 O at 2.09 and 2.10 Å (89° apart), 5 Cl (2 at 2.61, 2 at 2.62 and 1 at 3.51 Å) and 7 Sc (1 at 2.98 and 6 at 3.37 to 3.58 Å) [ScO₂Cl₄ trigonal prism; 1 more Cl at 4.17 Å]", "Sc2": "2 O at 2.05 Å (121° apart) and 5 Cl at 2.59 to 2.72 Å", "O": "4 Sc (2 at 2.05, 1 at 2.09 and 1 at 2.10 Å)", "Cl1": "3 Sc (1 at 2.64 and 2 at 2.72 Å)", "Cl2": "4 Sc (2 at 2.61, 1 at 2.66 and 1 at 3.51 Å)", "Cl3": "3 Sc (1 at 2.59 and 2 at 2.62 Å)"}, "lowest_mixture_of_other_formulas": [{"formula": "ScCl2", "space_group": "R3m", "share_of_atoms": 0.5, "formation_energy_eV_per_atom": -2.289, "structure_is_from": "Alexandria"}, {"formula": "ScOCl", "space_group": "R-3m", "share_of_atoms": 0.5, "formation_energy_eV_per_atom": -3.345, "structure_is_by_analogy": true}], "energy_above_that_mixture_meV_per_atom": 15}, "notes_on_the_results": {"notes": ["DFT reaches this structure both by itself and after a learned potential has taken the relaxation's first steps. No distortion of lower symmetry was looked for, except any that an order of spins or orbitals brings, so the crystal may be unstable against one.", "Through its 2 O and 5 Cl, Sc1 shares edges with 9 Sc, and a corner with 1 Sc. Through its 2 O and 5 Cl, Sc2 shares edges with 8 Sc, and a corner with 1 Sc.", "The strongest bonds, judged by their lengths, form layers, and the shortest contact between those is Cl–Cl at 3.38 Å.", "No moments survive from a start with parallel spins.", "The band gap is indirect, from a point near k = (0.09, 0.44, −0.48) to a point near k = (0.53, 0, −0.27). The least direct gap lies at the zone-boundary point k = (0, 0, 0.5). Here k is in the reciprocal axes of the conventional cell.", "At its size, the gap in r²SCAN+rVV10 is typically 20 to 40% too narrow, by our tests, and can be under half the real one."]}, "run_times": {"relaxation_and_ground_state": ["The learned potential PET-MAD, first guess at the structure, which DFT may not use (12 atoms): 13 s on 4 vCPUs (AMD EPYC).", "r²SCAN+rVV10 single point, 2 runs (12 atoms, 40 k-points, spin-polarised): 17 s each on 4 vCPUs (Intel Xeon).", "r²SCAN+rVV10 relaxation, 3 runs (12 atoms): from 7 s (36 k-points, 5 steps) to 11 s (81 k-points, 7 steps) on 16 vCPUs (AMD EPYC), summing to 25 s.", "r²SCAN+rVV10 relaxation (12 atoms, 24 k-points, 5 steps): 17 s on 4 vCPUs (Intel Xeon).", "r²SCAN+rVV10 single point with band energies, 2 runs (12 atoms, 40 k-points): 4 s (bands at 90 k-points) and 5 s (bands at 62 k-points) on 16 vCPUs (AMD EPYC).", "Together these used 13 vCPU-minutes."]}}